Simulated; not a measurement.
{"formula": "Fe3O2(BO3)", "space_group": "P2/m", "property": "band gap", "method": {"name": "HSE06, without phonons or spin–orbit coupling", "program": "dft", "known_error": "In our tests on 44 magnetic insulators of 3d metals, HSE06 missed the measured gap, mostly an edge of absorption, by 0.7 eV on average, and was usually too wide."}, "notes": ["Those differ slightly, which adds to the error of any difference between the runs, and can by itself fail a check.", "Whether the gap is direct is judged in the zone of the magnetic cell, which is twice as large as the crystal's primitive cell and folds its bands.", "The remaining notes are on the crystal's structure and ground state.", "r²SCAN+U can choose the wrong magnetic order, or give one to a crystal that really has none."], "caution": "The crystal's structure or ground state is in some doubt; see the notes after the results.", "values": {"band_gap_eV": 1.03, "gap_type": "indirect", "least_direct_gap_eV": 1.07, "sizes_of_the_largest_moments_within_atomic_spheres_μB": {"Fe": 4.06}}, "measured": ["Measured on Fe3BO5 (low-temperature charge-ordered ludwigite, doubled c, Pnma): ordered moment 2.74 μB (for Fe, 10 K, neutron powder diffraction).", "Measured on Fe3BO5 (low-temperature charge-ordered ludwigite, doubled c, Pnma): ordered moment 3.9 μB (for Fe, 10 K, neutron powder diffraction)."], "structure": {"cell": {"a": 5.499, "b": 3.083, "c": 10.66, "beta": 93.3}, "sites": [["Fe", "1a", 0, 0, 0], ["Fe", "1c", 0, 0, 0.5], ["Fe", "1d", 0.5, 0, 0], ["Fe", "1h", 0.5, 0.5, 0.5], ["Fe", "2n", 0.2214, 0.5, 0.772], ["B", "2m", 0.2829, 0, 0.2573], ["O", "2m", 0.0591, 0, 0.1923], ["O", "2m", 0.2944, 0, 0.3872], ["O", "2m", 0.505, 0, 0.8048], ["O", "2n", 0.1807, 0.5, 0.5883], ["O", "2n", 0.2368, 0.5, 0.9687]], "relaxed_in": "r²SCAN+U (U = 2.5 eV on Fe)", "starting_structure": "a calculated one from the Materials Project"}, "ground_state": {"method": "r²SCAN+U", "program": "dft", "energy_above_hull_meV_per_atom": 0, "band_gap_eV": 0.71, "magnetic_order": "antiferromagnetic", "kind_of_order_is_decided_in_this_method": false}, "notes_on_the_results": {"notes": ["The remaining notes are on the crystal's structure and ground state.", "The lowest calculated mixture of competing phases rests on the fitted energy of Fe, with which that metal's compounds are usually off by 0.1 eV for each of its atoms, and seldom by over 0.3. Alloys and other metal-rich compounds of Fe are left out in r²SCAN+U, and one of them might lower the mixture.", "The magnetic order is undecided, since the lowest states are too close to rank with confidence.", "In its magnetic order, a distortion shifts atoms by up to 0.03 Å, which is averaged out in the structure that is given."]}, "run_times": {"this_property": ["HSE06 single point with band energies (36 atoms, 24 k-points, bands at 4 k-points, spin-polarised): 2.0 min on 16 vCPUs (AMD EPYC).", "PBEsol+U single point, 2 runs (36 atoms, 8 k-points, spin-polarised): 15 s each on 4 vCPUs (AMD EPYC).", "PBEsol+U search for the lowest filling of the orbitals (36 atoms, 8 k-points, spin-polarised, light settings): 4.6 min on 4 vCPUs (AMD EPYC).", "HSE06 single point with band energies (36 atoms, 24 k-points, bands at 4 k-points, spin-polarised): 18 min on 16 vCPUs (AMD EPYC).", "Together these used 5.6 vCPU-hours."]}}